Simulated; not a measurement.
{"formula": "CsZnInI4", "space_group": "P2_1/m", "property": "electric field gradients and quadrupole couplings", "method": {"name": "r²SCAN+rVV10", "program": "dft", "known_error": "In our tests on 74 crystals, 83 quadrupole couplings of various elements lay typically 10% from the measured ones, and within 25% four times in five, though small ones can be far off."}, "notes": ["The gradients are for atoms at rest. Vzz is the tensor's principal value of largest size. A coupling is the size of eQVzz/h, for the isotope's tabulated quadrupole moment Q (Stone, IAEA, INDC(NDS)-0833, 2021). A site's number counts its element's sites in the structure's order.", "Spin–orbit coupling is left out, which can move the gradients at and beside In and I. In our tests it moved some heavy elements' by next to nothing, and Bi's in Bi₂Se₃ by over half.", "The remaining notes are on the crystal's structure and ground state.", "The gap of a halide in r²SCAN+rVV10 is typically 25 to 35% too narrow, by our tests.", "With spin–orbit coupling a gap in r²SCAN+rVV10 is usually too narrow, so it needn't be nearer the real one than the gap without."], "values": {"sites": {"Cs": {"Vzz_1e21_V_per_m2": 3.04, "asymmetry": 0.48, "isotope": "133Cs", "quadrupole_coupling_size_MHz": 0.252, "highest_NQR_line_MHz": 0.053}, "Zn": {"Vzz_1e21_V_per_m2": 0.6, "asymmetry": 0.35, "isotope": "67Zn", "quadrupole_coupling_size_MHz": 1.76, "highest_NQR_line_MHz": 0.516}, "In": {"Vzz_1e21_V_per_m2": 3.45, "asymmetry": 0.6, "isotope": "115In", "quadrupole_coupling_size_MHz": 64.3, "highest_NQR_line_MHz": 10.4}, "I1": {"Vzz_1e21_V_per_m2": 32.1, "asymmetry": 0.13, "Vzz_axis": "towards a neighbouring Zn", "isotope": "127I", "quadrupole_coupling_size_MHz": 534, "highest_NQR_line_MHz": 160}, "I2": {"Vzz_1e21_V_per_m2": 27.8, "asymmetry": 0.64, "Vzz_axis": "towards a neighbouring Zn", "isotope": "127I", "quadrupole_coupling_size_MHz": 462, "highest_NQR_line_MHz": 130}, "I3": {"Vzz_1e21_V_per_m2": 27.5, "asymmetry": 0.33, "Vzz_axis": "towards a neighbouring Zn", "isotope": "127I", "quadrupole_coupling_size_MHz": 458, "highest_NQR_line_MHz": 135}}}, "structure": {"cell": {"a": 7.031, "b": 8.086, "c": 11.038, "beta": 113.87}, "sites": [["Cs", "2e", 0.2078, 0.25, 0.4174], ["Zn", "2e", 0.6738, 0.25, 0.7967], ["In", "2e", 0.3111, 0.25, 0.9706], ["I", "2e", 0.8807, 0.25, 0.6485], ["I", "2e", 0.8989, 0.25, 0.0508], ["I", "4f", 0.4413, 0.5135, 0.7414]], "relaxed_in": "r²SCAN+rVV10", "starting_structure": "a calculated one from the Alexandria database"}, "ground_state": {"method": "r²SCAN+rVV10", "program": "dft", "energy_above_hull_meV_per_atom": 9, "magnetic_order": "none"}, "notes_on_the_results": {"notes": ["By Löwdin's projections, I1's p orbital along the axis of Vzz holds 1.72 electrons, and the two across it 1.86 each on average; I2's p orbital along the axis of Vzz holds 1.72 electrons, and the two across it 1.84 each on average; I3's p orbital along the axis of Vzz holds 1.74 electrons, and the two across it 1.83 each on average. These counts move charge from anions to cations, so they compare only between sites with like neighbours, and to about 0.03 electron. In our tests an imbalance of under 0.2 electron followed the gradient poorly."]}, "run_times": {"this_property": ["r²SCAN+rVV10 single point with electric field gradients (14 atoms, 72 k-points): 30 s on 16 vCPUs (Intel Xeon).", "r²SCAN+rVV10 single point (14 atoms, 72 k-points): 35 s on 16 vCPUs (Intel Xeon).", "Together these used 17 vCPU-minutes."]}}